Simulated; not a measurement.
{"formula": "KAg5S3", "space_group": "P-62c", "property": "electric field gradients and quadrupole couplings", "method": {"name": "r²SCAN", "program": "dft", "known_error": "In our tests on 74 crystals, 83 quadrupole couplings of various elements lay typically 10% from the measured ones, and within 25% four times in five, though small ones can be far off."}, "notes": ["The gradients are for atoms at rest. Vzz is the tensor's principal value of largest size. A coupling is the size of eQVzz/h, for the isotope's tabulated quadrupole moment Q (Stone, IAEA, INDC(NDS)-0833, 2021). A site's number counts its element's sites in the structure's order.", "The remaining notes are on the crystal's structure and ground state.", "r²SCAN puts Cu's and Ag's filled d levels too high, so such a compound's gap is typically 0.6 to 1.1 eV too narrow, and can close."], "values": {"sites": {"K1": {"Vzz_1e21_V_per_m2": -0.57, "asymmetry": 0.0, "Vzz_axis": "along c", "isotope": "39K", "quadrupole_coupling_size_MHz": 0.832, "highest_NQR_line_MHz": 0.416}, "K2": {"Vzz_1e21_V_per_m2": -0.6, "asymmetry": 0.0, "Vzz_axis": "along c", "isotope": "39K", "quadrupole_coupling_size_MHz": 0.874, "highest_NQR_line_MHz": 0.437}, "Ag1": {"Vzz_1e21_V_per_m2": -18.4, "asymmetry": 0.19}, "Ag2": {"Vzz_1e21_V_per_m2": 13.8, "asymmetry": 0.4}, "Ag3": {"Vzz_1e21_V_per_m2": 13.8, "asymmetry": 0.37}, "Ag4": {"Vzz_1e21_V_per_m2": -18.2, "asymmetry": 0.18}, "S1": {"Vzz_1e21_V_per_m2": 2.6, "asymmetry": 0.41, "isotope": "33S", "quadrupole_coupling_size_MHz": 4.37, "highest_NQR_line_MHz": 2.24}, "S2": {"Vzz_1e21_V_per_m2": 2.76, "asymmetry": 0.79, "isotope": "33S", "quadrupole_coupling_size_MHz": 4.63, "highest_NQR_line_MHz": 2.54}, "S3": {"Vzz_1e21_V_per_m2": 2.6, "asymmetry": 0.58, "isotope": "33S", "quadrupole_coupling_size_MHz": 4.36, "highest_NQR_line_MHz": 2.3}}}, "structure": {"cell": {"a": 13.358, "c": 7.929}, "sites": [["K", "2a", 0, 0, 0], ["K", "4f", "1/3", "2/3", 0.0006], ["Ag", "6g", 0.475, 0, 0], ["Ag", "6h", 0.3085, 0.0036, 0.25], ["Ag", "6h", 0.3574, 0.3579, 0.25], ["Ag", "12i", 0.1541, 0.8208, 0.0004], ["S", "6h", 0.0895, 0.8728, 0.25], ["S", "6h", 0.1167, 0.5397, 0.25], ["S", "6h", 0.449, 0.2239, 0.25]], "relaxed_in": "r²SCAN", "starting_structure": "a measured one from the Crystallography Open Database"}, "ground_state": {"method": "r²SCAN", "program": "dft", "energy_above_hull_meV_per_atom": 0, "magnetic_order": "none"}, "run_times": {"this_property": ["r²SCAN single point with electric field gradients (54 atoms, 45 k-points): 66 s on 16 vCPUs (Intel Xeon)."]}}